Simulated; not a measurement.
{"property": "core-level binding energies and their shifts (XPS)", "surface": "bare β-Si₃N₄(0001)", "species": "XeF2 (xenon difluoride), after a reaction on the surface. It is split into Xe (bonded to the surface's Si) and 2 × F (bonded to the surface's Si). Within the adsorbate 2 Xe–F bonds opened.", "structure_from": "r²SCAN+rVV10 in our DFT code relaxed it, after a search with a learned potential. That search was for the whole adsorbate and met this product on the way, so other products may lie lower, and the barrier to it wasn't calculated. In that functional it lies at -7.87 eV from the clean slab and the free adsorbate.", "series": ["Core levels of the products of the adsorption of fluorinating gases on bare β-Si₃N₄(0001), changing the gas", "Core levels of the products of the adsorption of XeF2 on β-Si₃N₄(0001), changing how the surface is ended"], "slab": "The slab was cut from the bulk crystal, with five atomic planes. Its lowest layers are held at the bulk's places, and their cut bonds are capped with H. Its top was annealed with the learned potential PET-MAD-S 1.6, and r²SCAN+rVV10 then chose among several forms. Here its cell has 45 Si, 60 N, 18 H, Xe and 2 F in all, on 1.50 nm², which makes 0.67 of the added species per nm². This is the cleaved face, whose threefold Si and twofold N atoms have states in the gap. The crystal's own narrow channels run straight through the slab, to its held back. The clean face is metastable, as a rearranged form of a slab of 123 atoms lies about 1.5 eV lower in r²SCAN+rVV10.", "definition": "A binding energy is the energy that takes one electron out of that atom's core shell, with the other electrons relaxed and the nuclei held, as in the main line of an X-ray photoelectron spectrum (XPS). It counts from the clean face's vacuum level, with the substrate's own lines held where they are on the clean face, as spectra are aligned in practice. A measured spectrum counts from the sample's Fermi level, and so lies several eV lower, so it's the distances between the lines here, the substrate's included, that compare with one. A shift is this line less the other, so that a positive one is a higher binding energy. Its initial-state part is the change in the depth of the shell's Kohn–Sham level without a hole, and its final-state part is the rest, which is negative where the hole is better screened. Satellites, multiplets and vibrations are left out.", "method": "Plane-wave PAW DFT in VASP 6.6.1, in r²SCAN, HSE06 and PBEsol, all on that one structure, with a cutoff of 450 eV, real-space projectors, Gaussian smearing of 0.05 eV, the Γ point, and the Coulomb kernel cut off across the vacuum. The PAW files are Si_GW, N_GW, H, Xe_GW and F. Each energy is the difference of two self-consistent total energies, with and without the hole (ΔSCF). The hole is spherical and has no spin, and the rest of the core is frozen. The runs are spin-polarised, with the total moment held at 0 μB. The electron leaves the slab. Our own classical correction turns the thin slab, with a hole in every cell, into a thick solid with one hole. It treats the hole as a charge in a layered dielectric (after Komsa and Pasquarello, Phys. Rev. Lett. 110, 095505, 2013), whose permittivity is the slab's own answer to a field in r²SCAN. With a hole the bands' fillings are held, with few or no empty bands, so VASP's warnings of too few bands and of their order are expected. The energy is minimised until a step gains under 3 meV, or for at most 21 steps (twice, if those still gain over 30), in PBEsol from the ground state's orbitals, and then in each other functional from the last one's. That aims at the state which grows out of the ground state, though where the hole pulls an empty level down, electrons can drift into it. Charges are Bader's, from critic2, and count the hole's own. They're only a rough guide to a shift, since a hole makes its atom's basin swell, and the border between two atoms of one element moves easily. So a species' gain of Bader electrons overstates what the hole draws from the slab, most of all where its atom is bonded to the surface. A bond here is a distance within about 0.4 Å of the sum of two covalent radii.", "scale": "The calculation gives only differences, so each functional is made to match one measured line of each element, which no shift depends on: Xe 3d5/2 at 676.7 eV in Xe gas (as given by Schippers et al., 2014); F 1s at 694.31 eV in HF gas (as given by Beach, 1985); Si 2p3/2 at 107.1 eV in SiH4 gas (our estimate from the 107.3 eV that Ozaki et al., 2016 give for Si 2p, which we take for the doublet's centre); N 1s at 405.52 eV in NH3 gas (as given by Jana and Herbert, 2023).", "known_errors": "Our lab check was on OH, water and small molecules on oxides, half of them on TiO₂. r²SCAN missed 14 measured shifts between two lines of one element in one sample by 0.30 eV on average, or 11% of their mean size (HSE06 by 0.31 eV and PBEsol by 0.29 eV), and by 1.1 at most, and had the right sign in 14 of the 14 of 0.2 eV or more. It missed 4 distances between lines of unlike elements by 0.34 eV on average, or 0.16% (HSE06 by 0.26 eV and PBEsol by 0.53 eV), and by 0.5 at most. That met our own marks. It had no case like this one, with such a species on this sort of substrate, so these values' errors may be larger. On the molecules by which we chose the PAW files, r²SCAN's shifts differed on average from those of all-electron PySCF, whose whole core relaxes, by 0.04 eV for Xe (1%; 2 molecules; 0.05 eV in the final-state part alone), 0.03 eV for F (3%; 8 molecules; 0.01 eV in the final-state part alone), 0.18 eV for Si (7%; 6 molecules; 0.11 eV in the final-state part alone) and 0.04 eV for N (1%; 8 molecules; 0.02 eV in the final-state part alone). In tests on a few insulators and semiconductors, a line moved by 0.03 eV on average and 0.16 at most with the holes twice as far apart, at the same coverage (21 holes, in PBEsol); by 0.03 eV on average and 0.10 at most with a thicker slab (9 holes, in PBEsol); by 0.01 eV on average and 0.08 at most with a finer k-mesh (15 holes, in PBEsol); by 0.03 eV on average and 0.13 at most with a cutoff of 600 eV and exact projectors (9 holes, in r²SCAN). Between our thin slabs of one compound, the distance of the substrate's own lines from each other varies by up to about 0.4 eV (0.7 in SrTiO₃). No shift of a surface species from a free molecule was checked against measurements, and such a one also has the error of the face's vacuum level. The lines are for this coverage, and include the field of the species in the other cells. In three PBEsol tests outside metals, a quarter of the coverage moved a line by 0.14 to 0.37 eV, or 14 to 27% of the species' change to the vacuum level. A line also depends on its structure: bonds 0.02 Å shorter moved one molecule's Hf 4f by 0.22 eV.", "substrate": {"about": "Its own lines are of a hole on one atom near the clean slab's middle, which is only 3 Å under its outermost atoms, moved by their initial-state shifts to the mean of that element's atoms there.", "binding_energy_eV": {"Si 2p3/2": {"r²SCAN": 106.81, "HSE06": 106.81, "PBEsol": 106.73}, "N 1s": {"r²SCAN": 402.64, "HSE06": 402.66, "PBEsol": 402.81}}, "standard_deviation_of_those_atoms'_levels_in_r²SCAN_eV": {"Si": 0.15, "N": 0.25}, "electronic_permittivity_in_the_slab's_middle_in_r²SCAN": 4.6, "change_of_the_vacuum_level_from_the_clean_face's_in_r²SCAN_eV": -0.07}, "lines": [{"line": "Xe 3d5/2", "atom": "Xe1", "which_is": "Xe, bonded to Si of the surface", "atoms_like_it_with_itself": 1, "bond_lengths_ang": {"surface Si": [2.86]}, "height_over_the_clean_face's_outermost_heavy_atom_ang": 2.1, "binding_energy_eV": {"r²SCAN": 676.15, "HSE06": 676.15, "PBEsol": 676.07}, "shifts": [{"from": "free XeF2's Xe bonded to 2 F", "eV": {"r²SCAN": -3.47, "HSE06": -3.68, "PBEsol": -3.41}, "initial-state_part_in_r²SCAN_eV": -1.88, "final-state_part_in_r²SCAN_eV": -1.59}], "in_r²SCAN": {"bader_charge_without_and_with_the_hole_e": [0.1, 0.92], "species'_gain_of_bader_electrons_with_the_hole": 0.18, "correction_for_the_hole's_images_already_included_eV": 2.14}}, {"line": "F 1s", "atom": "F2", "which_is": "F, bonded to Si of the surface", "atoms_like_it_with_itself": 2, "bond_lengths_ang": {"surface Si": [1.57]}, "height_over_the_clean_face's_outermost_heavy_atom_ang": 1.1, "binding_energy_eV": {"HSE06": 691.32, "PBEsol": 690.99}, "shifts": [{"from": "free XeF2's F bonded to Xe", "eV": {"HSE06": 0.1, "PBEsol": -0.47}, "initial-state_part_in_r²SCAN_eV": 0.23, "final-state_part_in_r²SCAN_eV": -0.45}], "in_r²SCAN": {"bader_charge_without_and_with_the_hole_e": [-0.84, -0.02], "species'_gain_of_bader_electrons_with_the_hole": 0.16, "correction_for_the_hole's_images_already_included_eV": 1.93}}, {"line": "Si 2p3/2", "atom": "Si3", "which_is": "surface Si bonded to 3 N, and to Xe of the species", "atoms_like_it_with_itself": 1, "bond_lengths_ang": {"N": [1.61, 1.72, 1.76], "species Xe": [2.86]}, "height_over_the_clean_face's_outermost_heavy_atom_ang": -0.4, "binding_energy_eV": {"r²SCAN": 107.24, "HSE06": 107.39, "PBEsol": 107.13}, "shifts": [{"from": "the substrate's own line", "eV": {"r²SCAN": 0.43, "HSE06": 0.58, "PBEsol": 0.41}, "initial-state_part_in_r²SCAN_eV": 0.62, "final-state_part_in_r²SCAN_eV": -0.19}], "in_r²SCAN": {"bader_charge_without_and_with_the_hole_e": [2.89, 2.64], "correction_for_the_hole's_images_already_included_eV": 1.84}}, {"line": "Si 2p3/2", "atom": "Si4", "which_is": "surface Si bonded to 3 N, and to F of the species", "atoms_like_it_with_itself": 2, "bond_lengths_ang": {"N": [1.69, 1.75, 1.78], "species F": [1.57]}, "height_over_the_clean_face's_outermost_heavy_atom_ang": -0.2, "doubt": "In r²SCAN and HSE06 the moments change much with the hole, so that value may include a change of magnetic state.", "binding_energy_eV": {"HSE06": 107.31, "PBEsol": 106.64}, "shifts": [{"from": "the substrate's own line", "eV": {"r²SCAN": 0.09, "HSE06": 0.5, "PBEsol": -0.08}, "initial-state_part_in_r²SCAN_eV": 0.39, "final-state_part_in_r²SCAN_eV": -0.3}], "in_r²SCAN": {"bader_charge_without_and_with_the_hole_e": [3.12, 3.15], "correction_for_the_hole's_images_already_included_eV": 1.78}}], "agreement_of_the_functionals": {"shifts_whose_sign_they_agree_on": 2, "shifts_whose_sign_they_disagree_on": 1, "other_shifts_within_0.1_eV_of_zero_in_one_or_more": 1, "their_mean_span": "0.40 eV, or 38% of the shifts' mean size"}, "clean_face's_top_atoms'_binding_energies_in_r²SCAN_eV": ["Si bonded to 3 N, 0.5 Å deep: 107.24", "Si bonded to 4 N, 1.6 Å deep: 106.64"], "structure": {"about": "In Å, with z along the outward normal. The atoms with lines are numbered, and the rest of the species and the slab's nearest atoms follow.", "cell_ang": [[13.158, 0.0, 0.0], [-6.579, 11.395, 0.0], [0.0, 0.0, 20.0]], "atoms": ["Xe1 0.00 0.00 0.00", "F2 4.66 0.25 -1.00", "Si3 -0.85 1.15 -2.47", "Si4 5.56 0.26 -2.29", "F 2.17 -3.99 -1.01", "Si 1.75 -4.79 -2.29", "N -2.45 1.21 -2.32", "N 6.46 1.68 -2.40", "N -0.20 0.26 -3.79", "N 4.63 0.25 -3.76", "N -0.04 2.67 -2.13", "N 6.65 -1.14 -2.12", "N -0.01 -5.01 -2.13", "N 2.51 -6.29 -2.40", "N 2.20 -3.97 -3.76", "Si -3.35 1.24 -3.73", "Si -0.70 1.04 -5.27", "Si 5.79 -2.56 -2.58", "N 2.34 1.24 -2.36", "N 4.21 -2.48 -2.37", "Si 1.63 2.65 -2.59", "Si 5.54 0.25 -5.25", "Si -0.85 4.12 -2.58", "Si 7.06 2.44 -3.79", "Si 2.87 0.43 -3.73", "Si 8.28 -1.18 -2.59", "Si 0.48 -1.36 -3.74", "N 0.01 -2.21 -2.38", "N -2.43 1.21 -5.25"]}, "run_times": ["the ground state of a slab in VASP, in PBEsol and then r²SCAN and then HSE06, with its answer to a field (126 atoms): 2,295 s on 16 vCPUs (AMD EPYC).", "a core hole of a slab in VASP, in PBEsol and then r²SCAN and then HSE06, 4 runs (126 atoms): 1,506 to 3,854 s each on 16 vCPUs (AMD EPYC, Intel Xeon)."]}